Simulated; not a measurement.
{"formula": "TiIr2", "space_group": "C2/m", "property": "plasma frequency and Fermi velocity", "method": {"name": "r²SCAN", "program": "The DFT code and BoltzTraP2 26.3.1", "known_error": "In our tests on 28 metals, its plasma frequencies missed the measured ones by 13% in the median and were mostly too high, most of all in the magnets Fe and FeSn, at 1.7 and 2.6 times the measured."}, "notes": ["BoltzTraP2 interpolated the bands from 1813 irreducible k-points. The sums over the Fermi surface are at 300 K, without spin–orbit coupling. The plasma frequency is Drude's, unscreened. All electrons are taken to have one mean free path λ, which isn't calculated. Correlations that make electrons heavier are left out."], "caution": "The crystal's structure or ground state is in some doubt; see the notes after the results.", "values": {"plasma_frequency_eV": 4.38, "rms_fermi_velocity_1e5_m_per_s": 4.85, "resistivity_times_mean_free_path_1e-16_ohm_m2": 13.5, "lowest_plasma_frequency_eV": 3.67, "highest_plasma_frequency_eV": 4.82, "resistivity_times_mean_free_path_along_best_axis_1e-16_ohm_m2": 11.5, "resistivity_times_mean_free_path_along_worst_axis_1e-16_ohm_m2": 19.1}, "structure": {"cell": {"a": 8.587, "b": 3.896, "c": 5.409, "beta": 105.49}, "sites": [["Ti", "4i", 0.3505, 0, 0.1824], ["Ir", "2a", 0, 0, 0], ["Ir", "2c", 0, 0, 0.5], ["Ir", "4i", 0.3246, 0, 0.6719]], "relaxed_in": "r²SCAN", "starting_structure": "a calculated one from the Alexandria database"}, "ground_state": {"method": "r²SCAN", "program": "dft", "energy_above_hull_meV_per_atom": 42, "magnetic_order": "none"}, "notes_on_the_results": {"notes": ["The plasma frequency is 4.82 eV along b, 4.56 at 3° from c and 3.67 at 3° from the normal to the bc plane, with a root mean square of 4.38. On their own k-mesh, these sums have 0.45 states per eV and atom at the Fermi level.", "The resistivity times λ is 11.5 × 10⁻¹⁶ Ω m² along b, 12.1 at 2° from c and 19.1 at 2° from the normal to the bc plane, with a harmonic mean of 13.5.", "The remaining notes are on the crystal's structure and ground state.", "Another structure of this formula, one built by analogy with a form of TaIr₂, in space group Cmmm, lies 41 meV per atom below the crystal."]}, "run_times": {"this_property": ["r²SCAN single point with band energies, 6 runs (6 atoms, 540 k-points): from 8 s (bands at 320 k-points) to 20 s (bands at 907 k-points) on 16 vCPUs, summing to 70 s.", "BoltzTraP2, band interpolation and Boltzmann transport, 3 runs (6 atoms, 6 bands): from 9 s (262 irreducible k-points) to 28 s (1,813 irreducible k-points) on 4 vCPUs (AMD EPYC), summing to 47 s.", "Together these used 22 vCPU-minutes."]}}